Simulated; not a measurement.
{"material": "Pb(111) on MgCO₃(10−14) (calcite structure)", "family": "metal films on oxides and halides", "design": {"metal": "Pb(111)", "substrate": "MgCO3(10-14)"}, "interface": "Pb(111) on MgCO₃(10−14) (calcite structure)", "metal_structure": "fcc", "model": "A clean film on a clean face, at 0 K. It is strained to a common cell with at least six of its atoms to a layer, and never to a smaller one or a multiple of that, even where the two lattices match, so it usually meets the face at many different sites. The work of adhesion is the work to part them, or twice the metal's surface energy if that is less. The contact angle follows from it by the Young–Dupré equation.", "method": "r²SCAN+rVV10 with PAW, in the DFT code. The learned potential PET-MAD searched for the face's reconstruction and the film's placing, and DFT relaxed the lowest that it found, with the ceramic's lower half held and the film's outer layers rigid. There is no dipole correction. The metal's surface energy is for the film's own strain, by r²SCAN+rVV10, with its own PAW datasets and a smooth cutoff centred on 330 eV. The crystal was strained in the plane as the film is, and its planes' spacing was relaxed. A slab of eight such planes, with one cell in the plane and so no room to reconstruct, was relaxed along its normal, and counted from that crystal. Left free, its planes had moved sideways by under 0.5 Å. With no strain that method gives 0.45 J/m², against 0.47 at 450 eV in the DFT code. Each material's crystal and the ceramic's surface energy were calculated once beforehand, and aren't among this design's timed runs. The crystals are from the DFT code, and a surface energy whose method isn't given above is from the DFT code.", "check_against_measurements": {"summary": "The work of adhesion was compared with published wetting, mostly read at second hand (Harding 1970, Ogino 1973, Li 1992, Gladkikh 2015, and others). Nearly all is of liquid drops, whose works were divided by 0.78, the median ratio of the liquids' measured tensions to the calculated surface energies. On 46 pairs, changes were 0.73 J/m² off, against 0.84 for predicting none, but changes of substrate alone were no better than predicting none, and Fe, Co and Ni on silica came out about 1 J/m² too low. So the least change is supported only for a change of metal. A single contact angle, fitted to all pairs, does better, at 0.60. Pairs that reacted in the laboratory were left out, though some are allowed here, such as Ti on MgO. The angle was not scored, and the height and the barrier are unchecked. Three pairs that were found later, on Y₂O₃ and BaTiO₃, were missed by 0.4 to 0.6 J/m², and leave those figures nearly as they are. Only 16 of the listed crystals were compared, so the rest are unchecked, as are films of Sb, Bi and compounds.", "properties": {"work of adhesion": {"bar": "missed, with an error in a change of 0.73 J/m² where at most 0.45 was allowed, and 73% of signs right where 80% were needed", "least_change_taken_as_resolved": "0.8 J/m²"}}, "failed": {"a work of adhesion's change between two substrates": "an error in a change of 0.68 J/m², against a bar of 0.45 and 0.60 for predicting no change"}}, "caution": "Some of these results are doubtful; see the notes after them.", "work_of_adhesion_J_per_m2": 0.3, "work_to_part_J_per_m2": 0.3, "work_to_part_before_sides_relax_J_per_m2": 0.3, "work_to_part_by_PET_MAD_J_per_m2": 0.15, "given_back_as_sides_relax_J_per_m2": {"film": 0.0, "ceramic": 0.0}, "contact_angle_degrees": 111, "metal_surface_energy_J_per_m2": 0.46, "ceramic_surface_energy_mean_of_both_faces_J_per_m2": 0.78, "first_layer_above_highest_ceramic_atom_angstrom": 2.97, "first_layer_to_nearest_ceramic_atom": {"Pb–O": {"least_angstrom": 3.04, "mean_angstrom": 3.42, "film_atoms": 12, "film_atoms_near_the_least": 4, "near_means_within_angstrom": 0.35}, "Pb–Mg": {"least_angstrom": 3.89, "mean_angstrom": 4.14, "film_atoms": 12, "film_atoms_near_the_least": 8, "near_means_within_angstrom": 0.35}, "Pb–C": {"least_angstrom": 3.69, "mean_angstrom": 3.98, "film_atoms": 12, "film_atoms_near_the_least": 7, "near_means_within_angstrom": 0.35}}, "in_the_top_angstrom_of_a_cell_of_the_bare_face": "4 O, 2 C and 2 Mg", "area_angstrom2": 134.7, "film_principal_strains": [0.0394, 0.0165], "angle_as_laid_between_film_shortest_in_plane_bond_and_face_shortest_repeat_degrees": 30.6, "k_mesh": [4, 2, 1], "electron_barrier_with_HSE06_edges_eV": 2.48, "ceramic_HSE06_gap_on_its_mesh_eV": 7.18, "barrier_range_over_the_middle_atoms_eV": 0.11, "barrier_definition": "The bulk's HSE06 conduction edge, lined up on the electrostatic potential at the slab's middle atoms, less the slab's r²SCAN+rVV10 Fermi level. The range is the span of those atoms' line-ups. That span is between single sites of a thin, relaxed slab, and isn't the mean's error. In 173 test designs the innermost atoms alone moved the mean by at most about 0.25 eV.", "crystals": ["MgCO₃ is indexed in R-3c, with a = 4.626 Å, c = 14.847 Å, as DFT relaxed it. It started from the Crystallography Open Database's entry 9000971, which PET-MAD relaxed first."], "structure_relaxed_by_PET_MAD": {"cell_angstrom": [[-6.146, -3.904, 0.0], [9.921, -15.618, 0.0], [0.0, 0.0, 32.287]], "elements": ["O", "O", "O", "O", "O", "O", "O", "O", "Mg", "Mg", "Mg", "Mg", "C", "C", "C", "C", "Mg", "Mg", "Mg", "Mg", "O", "O", "O", "O", "C", "C", "C", "C", "O", "O", "O", "O", "O", "O", "O", "O", "O", "O", "O", "O", "O", "O", "O", "O", "O", "O", "O", "O", "Mg", "Mg", "Mg", "Mg", "C", "C", "C", "C", "Mg", "Mg", "Mg", "Mg", "C", "C", "C", "C", "O", "O", "O", "O", "O", "O", "O", "O", "O", "O", "O", "O", "O", "O", "O", "O", "O", "O", "O", "O", "O", "O", "O", "O", "Mg", "Mg", "Mg", "Mg", "C", "C", "C", "C", "Mg", "Mg", "Mg", "Mg", "C", "C", "C", "C", "O", "O", "O", "O", "O", "O", "O", "O", "O", "O", "O", "O", "O", "O", "O", "O", "O", "O", "O", "O", "O", "O", "O", "O", "Mg", "Mg", "Mg", "Mg", "C", "C", "C", "C", "Mg", "Mg", "Mg", "Mg", "C", "C", "C", "C", "O", "O", "O", "O", "O", "O", "O", "O", "O", "O", "O", "O", "O", "O", "O", "O", "Pb", "Pb", "Pb", "Pb", "Pb", "Pb", "Pb", "Pb", "Pb", "Pb", "Pb", "Pb", "Pb", "Pb", "Pb", "Pb", "Pb", "Pb", "Pb", "Pb", "Pb", "Pb", "Pb", "Pb", "Pb", "Pb", "Pb", "Pb", "Pb", "Pb", "Pb", "Pb", "Pb", "Pb", "Pb", "Pb", "Pb", "Pb", "Pb", "Pb", "Pb", "Pb", "Pb", "Pb", "Pb", "Pb", "Pb", "Pb"], "positions_angstrom": [[2.36, -11.353, 5.5], [-0.12, -7.448, 5.5], [-2.6, -3.544, 5.5], [4.841, -15.257, 5.5], [6.199, -10.607, 5.5], [3.719, -6.702, 5.5], [1.239, -2.798, 5.5], [8.68, -14.511, 5.5], [3.18, -14.46, 6.334], [0.7, -10.555, 6.334], [-1.781, -6.651, 6.334], [-4.261, -2.746, 6.334], [3.416, -11.482, 6.169], [0.936, -7.577, 6.169], [-1.545, -3.673, 6.169], [5.896, -15.386, 6.169], [6.216, -12.449, 6.333], [3.736, -8.545, 6.333], [1.256, -4.64, 6.333], [8.696, -16.354, 6.333], [-0.305, -12.398, 6.12], [-2.785, -8.493, 6.12], [-5.265, -4.589, 6.12], [2.176, -16.302, 6.12], [0.385, -13.501, 6.169], [-2.095, -9.597, 6.169], [-4.575, -5.692, 6.169], [2.866, -17.406, 6.169], [4.121, -12.576, 6.12], [1.641, -8.671, 6.12], [-0.839, -4.767, 6.12], [6.602, -16.48, 6.12], [1.434, -13.537, 6.952], [-1.046, -9.633, 6.952], [-3.526, -5.728, 6.952], [3.915, -17.442, 6.952], [3.829, -10.517, 6.953], [1.349, -6.612, 6.953], [-1.131, -2.708, 6.953], [6.31, -14.421, 6.953], [6.139, -11.766, 8.246], [3.659, -7.862, 8.246], [1.178, -3.957, 8.246], [8.619, -15.671, 8.246], [1.286, -10.917, 8.247], [-1.194, -7.012, 8.247], [-3.675, -3.108, 8.247], [3.766, -14.821, 8.247], [4.396, -10.891, 8.938], [1.916, -6.986, 8.938], [-0.565, -3.082, 8.938], [6.876, -14.795, 8.938], [7.189, -11.869, 8.981], [4.709, -7.964, 8.981], [2.228, -4.06, 8.981], [9.669, -15.774, 8.981], [1.338, -12.867, 8.938], [-1.143, -8.962, 8.938], [-3.623, -5.058, 8.938], [3.818, -16.771, 8.938], [4.12, -13.827, 8.982], [1.639, -9.923, 8.982], [-0.841, -6.018, 8.982], [-3.321, -2.114, 8.982], [3.431, -12.744, 8.958], [0.95, -8.84, 8.958], [-1.53, -4.935, 8.958], [5.911, -16.649, 8.958], [5.396, -9.048, 8.958], [2.916, -5.144, 8.958], [0.436, -1.239, 8.958], [7.876, -12.953, 8.958], [2.678, -10.02, 9.723], [0.198, -6.115, 9.723], [-2.282, -2.211, 9.723], [5.159, -13.924, 9.723], [1.397, -14.792, 9.723], [-1.084, -10.888, 9.723], [-3.564, -6.983, 9.723], [3.877, -18.697, 9.723], [5.004, -11.266, 10.941], [2.523, -7.361, 10.941], [0.048, -3.455, 10.942], [7.487, -15.169, 10.94], [1.256, -12.158, 10.941], [-1.225, -8.254, 10.942], [-3.702, -4.347, 10.941], [3.738, -16.06, 10.941], [2.015, -15.174, 11.689], [-0.467, -11.27, 11.687], [-2.946, -7.362, 11.693], [-5.423, -3.458, 11.69], [2.286, -12.243, 11.69], [-0.194, -8.339, 11.688], [-2.671, -4.432, 11.688], [4.769, -16.146, 11.688], [5.078, -13.202, 11.694], [2.594, -9.298, 11.689], [0.116, -5.392, 11.692], [7.56, -17.104, 11.691], [5.364, -10.298, 11.69], [2.884, -6.394, 11.69], [0.407, -2.486, 11.691], [7.848, -14.201, 11.689], [4.681, -9.213, 11.74], [2.203, -5.307, 11.742], [-0.274, -1.4, 11.738], [7.164, -13.116, 11.741], [2.98, -13.321, 11.74], [0.498, -9.418, 11.737], [-1.979, -5.511, 11.739], [5.463, -17.224, 11.736], [6.418, -10.415, 12.424], [3.938, -6.512, 12.425], [1.46, -2.602, 12.428], [8.903, -14.316, 12.421], [2.626, -11.239, 12.425], [0.148, -7.335, 12.422], [-2.328, -3.428, 12.422], [5.11, -15.143, 12.424], [0.092, -11.642, 13.738], [-2.385, -7.727, 13.747], [-4.855, -3.822, 13.741], [2.574, -15.542, 13.743], [4.98, -12.542, 13.748], [2.493, -8.635, 13.743], [0.017, -4.731, 13.746], [7.469, -16.436, 13.74], [3.228, -11.603, 14.306], [0.74, -7.689, 14.305], [-1.729, -3.781, 14.305], [5.715, -15.496, 14.304], [6.018, -12.569, 14.534], [3.532, -8.67, 14.522], [1.056, -4.761, 14.528], [8.508, -16.468, 14.523], [0.203, -13.629, 14.306], [-2.282, -9.712, 14.303], [-4.749, -5.808, 14.308], [2.692, -17.526, 14.301], [2.986, -14.591, 14.527], [0.5, -10.688, 14.52], [-1.971, -6.779, 14.537], [-4.444, -2.868, 14.524], [2.291, -13.495, 14.597], [-0.193, -9.592, 14.59], [-2.665, -5.68, 14.608], [4.779, -17.39, 14.592], [4.228, -9.763, 14.596], [1.754, -5.856, 14.596], [-0.718, -1.947, 14.593], [6.719, -13.665, 14.603], [1.557, -10.83, 15.205], [-0.915, -6.924, 15.216], [-3.387, -3.005, 15.205], [4.046, -14.732, 15.205], [6.34, -11.552, 15.21], [3.856, -7.65, 15.201], [1.381, -3.741, 15.203], [8.833, -15.452, 15.202], [1.034, -10.193, 18.17], [-2.038, -12.122, 18.167], [1.144, -13.783, 18.295], [4.228, -15.442, 18.234], [-1.938, -15.727, 18.311], [1.156, -17.385, 18.268], [4.318, -19.076, 18.209], [7.531, -20.675, 18.258], [1.233, -21.044, 18.207], [4.461, -22.635, 18.231], [-2.186, -8.58, 18.311], [-5.243, -10.531, 18.296], [-0.122, -8.466, 20.931], [-3.183, -10.432, 20.939], [0.002, -12.015, 20.934], [3.201, -13.657, 20.949], [-3.09, -13.971, 20.926], [0.119, -15.597, 20.941], [3.264, -17.292, 20.925], [6.415, -18.895, 20.903], [0.205, -19.238, 20.919], [3.339, -20.841, 20.91], [6.542, -22.473, 20.936], [3.471, -24.427, 20.939], [-1.278, -6.655, 23.927], [-4.352, -8.607, 23.927], [-1.161, -10.234, 23.927], [2.029, -11.861, 23.927], [-4.235, -12.186, 23.927], [-1.044, -13.813, 23.927], [2.146, -15.44, 23.927], [5.336, -17.067, 23.927], [-0.928, -17.392, 23.927], [2.263, -19.019, 23.927], [5.453, -20.646, 23.927], [2.38, -22.598, 23.927], [0.926, -10.126, 26.787], [-2.147, -12.078, 26.787], [1.043, -13.705, 26.787], [4.233, -15.332, 26.787], [-2.03, -15.657, 26.787], [1.16, -17.284, 26.787], [4.35, -18.911, 26.787], [7.54, -20.537, 26.787], [1.277, -20.863, 26.787], [4.467, -22.49, 26.787], [-2.264, -8.499, 26.787], [-5.337, -10.451, 26.787]]}, "structure_relaxed_by_DFT": {"cell_angstrom": [[-6.146, -3.904, 0.0], [9.921, -15.618, 0.0], [0.0, 0.0, 32.287]], "elements": ["O", "O", "O", "O", "O", "O", "O", "O", "Mg", "Mg", "Mg", "Mg", "C", "C", "C", "C", "Mg", "Mg", "Mg", "Mg", "O", "O", "O", "O", "C", "C", "C", "C", "O", "O", "O", "O", "O", "O", "O", "O", "O", "O", "O", "O", "O", "O", "O", "O", "O", "O", "O", "O", "Mg", "Mg", "Mg", "Mg", "C", "C", "C", "C", "Mg", "Mg", "Mg", "Mg", "C", "C", "C", "C", "O", "O", "O", "O", "O", "O", "O", "O", "O", "O", "O", "O", "O", "O", "O", "O", "O", "O", "O", "O", "O", "O", "O", "O", "Mg", "Mg", "Mg", "Mg", "C", "C", "C", "C", "Mg", "Mg", "Mg", "Mg", "C", "C", "C", "C", "O", "O", "O", "O", "O", "O", "O", "O", "O", "O", "O", "O", "O", "O", "O", "O", "O", "O", "O", "O", "O", "O", "O", "O", "Mg", "Mg", "Mg", "Mg", "C", "C", "C", "C", "Mg", "Mg", "Mg", "Mg", "C", "C", "C", "C", "O", "O", "O", "O", "O", "O", "O", "O", "O", "O", "O", "O", "O", "O", "O", "O", "Pb", "Pb", "Pb", "Pb", "Pb", "Pb", "Pb", "Pb", "Pb", "Pb", "Pb", "Pb", "Pb", "Pb", "Pb", "Pb", "Pb", "Pb", "Pb", "Pb", "Pb", "Pb", "Pb", "Pb", "Pb", "Pb", "Pb", "Pb", "Pb", "Pb", "Pb", "Pb", "Pb", "Pb", "Pb", "Pb", "Pb", "Pb", "Pb", "Pb", "Pb", "Pb", "Pb", "Pb", "Pb", "Pb", "Pb", "Pb"], "positions_angstrom": [[2.36, -11.353, 5.5], [-0.12, -7.448, 5.5], [-2.6, -3.544, 5.5], [4.841, -15.257, 5.5], [6.199, -10.607, 5.5], [3.719, -6.702, 5.5], [1.239, -2.798, 5.5], [8.68, -14.511, 5.5], [3.18, -14.46, 6.334], [0.7, -10.555, 6.334], [-1.781, -6.651, 6.334], [-4.261, -2.746, 6.334], [3.416, -11.482, 6.169], [0.936, -7.577, 6.169], [-1.545, -3.673, 6.169], [5.896, -15.386, 6.169], [6.216, -12.449, 6.333], [3.736, -8.545, 6.333], [1.256, -4.64, 6.333], [8.696, -16.354, 6.333], [-0.305, -12.398, 6.12], [-2.785, -8.493, 6.12], [-5.265, -4.589, 6.12], [2.176, -16.302, 6.12], [0.385, -13.501, 6.169], [-2.095, -9.597, 6.169], [-4.575, -5.692, 6.169], [2.866, -17.406, 6.169], [4.121, -12.576, 6.12], [1.641, -8.671, 6.12], [-0.839, -4.767, 6.12], [6.602, -16.48, 6.12], [1.434, -13.537, 6.952], [-1.046, -9.633, 6.952], [-3.526, -5.728, 6.952], [3.915, -17.442, 6.952], [3.829, -10.517, 6.953], [1.349, -6.612, 6.953], [-1.131, -2.708, 6.953], [6.31, -14.421, 6.953], [6.139, -11.766, 8.246], [3.659, -7.862, 8.246], [1.178, -3.957, 8.246], [8.619, -15.671, 8.246], [1.286, -10.917, 8.247], [-1.194, -7.012, 8.247], [-3.675, -3.108, 8.247], [3.766, -14.821, 8.247], [4.396, -10.891, 8.938], [1.916, -6.986, 8.938], [-0.565, -3.082, 8.938], [6.876, -14.795, 8.938], [7.189, -11.869, 8.981], [4.709, -7.964, 8.981], [2.228, -4.06, 8.981], [9.669, -15.774, 8.981], [1.338, -12.867, 8.938], [-1.143, -8.962, 8.938], [-3.623, -5.058, 8.938], [3.818, -16.771, 8.938], [4.12, -13.827, 8.982], [1.639, -9.923, 8.982], [-0.841, -6.018, 8.982], [-3.321, -2.114, 8.982], [3.431, -12.744, 8.958], [0.95, -8.84, 8.958], [-1.53, -4.935, 8.958], [5.911, -16.649, 8.958], [5.396, -9.048, 8.958], [2.916, -5.144, 8.958], [0.436, -1.239, 8.958], [7.876, -12.953, 8.958], [2.678, -10.02, 9.723], [0.198, -6.115, 9.723], [-2.282, -2.211, 9.723], [5.159, -13.924, 9.723], [1.397, -14.792, 9.723], [-1.084, -10.888, 9.723], [-3.564, -6.983, 9.723], [3.877, -18.697, 9.723], [5.009, -11.269, 10.914], [2.53, -7.364, 10.915], [0.049, -3.459, 10.914], [7.491, -15.173, 10.914], [1.257, -12.151, 10.915], [-1.223, -8.247, 10.914], [-3.702, -4.341, 10.914], [3.738, -16.056, 10.913], [2.013, -15.179, 11.703], [-0.47, -11.274, 11.703], [-2.946, -7.369, 11.704], [-5.426, -3.463, 11.703], [2.29, -12.246, 11.667], [-0.19, -8.341, 11.665], [-2.668, -4.435, 11.664], [4.772, -16.149, 11.663], [5.071, -13.201, 11.704], [2.589, -9.3, 11.702], [0.11, -5.393, 11.704], [7.554, -17.106, 11.704], [5.363, -10.293, 11.665], [2.883, -6.388, 11.667], [0.405, -2.483, 11.663], [7.846, -14.197, 11.664], [4.675, -9.209, 11.693], [2.196, -5.303, 11.693], [-0.282, -1.398, 11.692], [7.158, -13.113, 11.691], [2.98, -13.329, 11.693], [0.499, -9.425, 11.693], [-1.979, -5.518, 11.692], [5.462, -17.231, 11.692], [6.409, -10.4, 12.403], [3.928, -6.495, 12.407], [1.452, -2.589, 12.4], [8.892, -14.304, 12.402], [2.638, -11.254, 12.407], [0.158, -7.348, 12.403], [-2.32, -3.442, 12.402], [5.12, -15.156, 12.4], [0.092, -11.651, 13.683], [-2.38, -7.739, 13.685], [-4.859, -3.833, 13.685], [2.577, -15.554, 13.685], [4.975, -12.534, 13.684], [2.488, -8.631, 13.683], [0.011, -4.723, 13.685], [7.46, -16.436, 13.687], [3.237, -11.621, 14.33], [0.75, -7.708, 14.326], [-1.723, -3.8, 14.324], [5.721, -15.517, 14.316], [6.026, -12.573, 14.459], [3.539, -8.671, 14.453], [1.066, -4.761, 14.453], [8.512, -16.473, 14.461], [0.188, -13.617, 14.325], [-2.294, -9.7, 14.33], [-4.764, -5.796, 14.318], [2.673, -17.516, 14.323], [2.989, -14.583, 14.454], [0.503, -10.682, 14.453], [-1.969, -6.771, 14.46], [-4.447, -2.864, 14.458], [2.281, -13.494, 14.511], [-0.199, -9.59, 14.51], [-2.675, -5.678, 14.511], [4.767, -17.391, 14.513], [4.229, -9.771, 14.511], [1.751, -5.865, 14.51], [-0.72, -1.958, 14.514], [6.715, -13.677, 14.51], [1.563, -10.808, 15.124], [-0.913, -6.894, 15.131], [-3.388, -2.987, 15.126], [4.054, -14.702, 15.117], [6.364, -11.565, 15.129], [3.876, -7.658, 15.124], [1.412, -3.747, 15.114], [8.85, -15.462, 15.13], [1.019, -10.19, 18.079], [-2.028, -12.206, 18.082], [1.146, -13.768, 18.112], [4.254, -15.521, 18.108], [-1.992, -15.76, 18.105], [1.242, -17.374, 18.109], [4.4, -19.079, 18.106], [7.575, -20.63, 18.09], [1.281, -21.005, 18.105], [4.454, -22.617, 18.097], [-2.225, -8.663, 18.112], [-5.188, -10.576, 18.116], [-0.139, -8.474, 20.729], [-3.191, -10.442, 20.752], [-0.003, -12.047, 20.778], [3.188, -13.661, 20.746], [-3.084, -13.996, 20.768], [0.089, -15.609, 20.711], [3.285, -17.286, 20.779], [6.459, -18.894, 20.744], [0.227, -19.222, 20.759], [3.388, -20.841, 20.758], [6.579, -22.465, 20.735], [3.489, -24.431, 20.758], [-1.3, -6.645, 23.602], [-4.373, -8.598, 23.602], [-1.183, -10.224, 23.602], [2.007, -11.851, 23.602], [-4.256, -12.177, 23.602], [-1.066, -13.804, 23.602], [2.124, -15.43, 23.602], [5.314, -17.057, 23.602], [-0.949, -17.383, 23.602], [2.241, -19.01, 23.602], [5.431, -20.636, 23.602], [2.358, -22.589, 23.602], [0.905, -10.116, 26.463], [-2.168, -12.068, 26.463], [1.022, -13.695, 26.463], [4.212, -15.322, 26.463], [-2.051, -15.647, 26.463], [1.139, -17.274, 26.463], [4.329, -18.901, 26.463], [7.519, -20.528, 26.463], [1.256, -20.853, 26.463], [4.446, -22.48, 26.463], [-2.285, -8.489, 26.463], [-5.358, -10.441, 26.463]]}, "notes_on_the_results": {"warnings": ["To fit the cell, the film's area is enlarged by over 5%. The metal's surface energy is that strained film's. The comparison with measurements used unstrained ones, so it doesn't test this one.", "The work to part, the contact angle and any cap on the work of adhesion are the strained film's too. A thick film or a drop would shed the strain, and its values would need a less strained cell."]}, "run_times": ["search of a film's placings with PET-MAD (208 atoms): 135 s on 16 vCPUs (AMD EPYC).", "r²SCAN+rVV10 relaxation of a slab, 5 runs (48 to 208 atoms): 102 to 820 s each on 16 vCPUs (AMD EPYC, Intel Xeon).", "r²SCAN+rVV10 relaxation of a joined cell (208 atoms): 1,025 s on 32 vCPUs (Intel Xeon).", "r²SCAN+rVV10 relaxation of a bare slab, 2 runs (160 atoms): 196 to 357 s each on 16 vCPUs (AMD EPYC, Intel Xeon).", "r²SCAN+rVV10 relaxation of a bare film in the DFT code, 2 runs (48 atoms): 130 to 131 s each on 16 vCPUs (AMD EPYC).", "r²SCAN+rVV10 single point of a crystal (10 atoms): 14 s on 16 vCPUs (Intel Xeon).", "HSE06 single point of a crystal (10 atoms): 12 s on 16 vCPUs (AMD EPYC).", "r²SCAN+rVV10 single point of a joined cell (208 atoms): 213 s on 32 vCPUs (Intel Xeon).", "r²SCAN+rVV10 relaxation of a metal's crystal and slab, 4 runs (8 atoms): 11 to 86 s each on 16 vCPUs (AMD EPYC, Intel Xeon)."]}